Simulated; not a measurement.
{"formula": "CaCO3", "space_group": "P-1", "property": "Bader charges", "method": {"name": "r²SCAN, with Bader's analysis of the density", "program": "our DFT code", "known_error": "In our tests on over 100 crystals, our DFT code's and VASP's mean charges of an element differed by 0.01 e in the median, and by about 0.3 e at most, in perchlorates, where our DFT code's match a calculation with all the electrons."}, "notes": ["A Bader charge is not an oxidation state: in a salt it's usually smaller, and in an alloy it also counts how the atoms share the space.", "Our own script averages the atoms' charges, and gives any maximum of the density on a bond between two like atoms of a non-metal or metalloid to those atoms.", "The remaining notes are on the crystal's structure and ground state.", "The gap in r²SCAN is typically 20 to 30% too narrow, by our tests."], "structure": {"cell": {"a": 3.838, "b": 5.016, "c": 6.528, "alpha": 95.61, "beta": 106.39, "gamma": 90.37}, "sites": [["Ca", "2i", 0.1021, 0.3148, 0.2566], ["C", "2i", 0.4937, 0.198, 0.7489], ["O", "2i", 0.2033, 0.7334, 0.1098], ["O", "2i", 0.3176, 0.3827, 0.6415], ["O", "2i", 0.3809, 0.9534, 0.7098]], "relaxed_in": "r²SCAN", "starting_structure": "a calculated one from the Materials Project"}, "values": {"mean_charges_e": {"Ca": 1.67, "C": 2.37, "O": -1.35}, "mean_basin_volumes_Å3": {"Ca": 11.9, "C": 3.1, "O": 15.0}}, "ground_state": {"method": "r²SCAN", "program": "our DFT code", "energy_above_hull_meV_per_atom": 7, "magnetic_order": "none"}, "notes_on_the_results": {"notes": ["The remaining notes are on the crystal's structure and ground state.", "The crystal lies 7 meV per atom above another structure of this formula, a measured one (COD 9000965) in space group R-3c."]}, "run_times": {"this_property": ["Our DFT code, r²SCAN single point with Bader charges (10 atoms, 320 k-points): 7 s on 16 vCPUs (AMD EPYC)."]}}